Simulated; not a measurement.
{"formula": "Ti8AlSb2", "space_group": "C2/m", "property": "Bader charges", "method": {"name": "r²SCAN, with Bader's analysis of the density", "program": "our DFT code", "known_error": "In our tests on over 100 crystals, our DFT code's and VASP's mean charges of an element differed by 0.01 e in the median, and by about 0.3 e at most, in perchlorates, where our DFT code's match a calculation with all the electrons."}, "notes": ["Sites are numbered by element in the order of the structure's list, and are given only where an element's atoms differ by 0.05 e or more.", "A Bader charge is not an oxidation state: in a salt it's usually smaller, and in an alloy it also counts how the atoms share the space.", "Our own script averages the atoms' charges, and gives any maximum of the density on a bond between two like atoms of a non-metal or metalloid to those atoms.", "Electrons between the atoms, as in an electride, count as an atom's unless the density has a maximum there.", "The values leave out spin–orbit coupling.", "The remaining notes are on the crystal's structure and ground state.", "r²SCAN can give a metal moments that are too large, or that the real one lacks, and can choose the wrong order."], "caution": "The crystal's structure or ground state is in some doubt; see the notes after the results.", "values": {"mean_charges_e": {"Ti": 0.54, "Al": -1.11, "Sb": -1.62}, "charges_of_unlike_sites_e": {"Ti1": 0.39, "Ti2": 0.66, "Ti3": 0.68, "Ti4": 0.44}, "mean_basin_volumes_Å3": {"Ti": 14.8, "Al": 21.6, "Sb": 29.5}}, "structure": {"cell": {"a": 15.623, "b": 3.877, "c": 7.027, "beta": 110.88}, "sites": [["Ti", "4i", 0.0785, 0, 0.4465], ["Ti", "4i", 0.1738, 0, 0.9237], ["Ti", "4i", 0.359, 0, 0.7928], ["Ti", "4i", 0.4588, 0, 0.241], ["Al", "2a", 0, 0, 0], ["Sb", "4i", 0.2929, 0, 0.3363]], "relaxed_in": "r²SCAN", "starting_structure": "a calculated one from the Alexandria database"}, "ground_state": {"method": "r²SCAN", "program": "our DFT code", "energy_above_hull_meV_per_atom": 71, "magnetic_order": "antiferromagnetic"}, "notes_on_the_results": {"notes": ["The remaining notes are on the crystal's structure and ground state.", "In its magnetic order, a distortion strains the crystal by up to 0.3% and shifts atoms by up to 0.01 Å, which is averaged out in the structure that is given."]}, "run_times": {"this_property": ["Our DFT code, r²SCAN single point with Bader charges (22 atoms, 240 k-points, spin-polarised): 4.8 min on 16 vCPUs (Intel Xeon)."]}}